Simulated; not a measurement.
{"formula": "BaMgF4", "space_group": "Cmc2_1", "property": "permittivity and refractive index", "units": {}, "notes": ["The starting structure is a measured one from the Crystallography Open Database, with 12 atoms in the primitive cell.", "A method without structure_from relaxed the crystal itself. Its time sums all of its runs on this crystal, with any search of magnetic orders. A method with structure_from starts from that ground state, whose runs its time leaves out, and so does one with relaxed_again_from, which then relaxes the crystal by its own method. Runs on elements and free atoms, which many crystals share, are mostly left out too. Machines differ, so like runs' times can differ severalfold. K-points are counted before symmetry."], "notes_on_several_methods": [{"methods": ["B3LYP", "HSE06", "HSE06+D3", "HSEsol", "PBE0", "r²SCAN0", "r²SCANh"], "note": "The force constants come from a coarser k-mesh than usual, and are corrected by the change that r²SCAN shows between the two."}], "calculated": {"the local density approximation": [{"method": "LDA", "program": "our DFT code", "structure_from": "LDA", "calculation": "the dielectric response", "qualified_as": {"refractive index": "of the electrons alone, at long wavelengths", "birefringence": "of the electrons alone, at long wavelengths; in size"}, "values": {"static permittivity": 10.6, "electronic permittivity": 2.4, "refractive index": 1.55, "birefringence": 0.0294}, "details": {"static permittivity": "a mean over directions, with 7.93 along a, 15.3 along b and 8.46 along c of the calculated Cmc2_1 cell", "electronic permittivity": "a mean over directions, with 2.44 along a, 2.35 along b and 2.41 along c of the calculated Cmc2_1 cell", "refractive index": "a mean over directions, with 1.56 along a, 1.53 along b and 1.55 along c of the calculated Cmc2_1 cell"}, "vCPU_hours": 0.2, "longest_run": "Our DFT code, LDA DFPT Γ-point phonons, permittivity and Born charges with their ground state (12 atoms, 60 k-points): 45 s on 16 vCPUs (AMD EPYC)"}], "GGAs": [{"method": "BLYP", "program": "our DFT code", "structure_from": "BLYP", "calculation": "the dielectric response", "qualified_as": {"refractive index": "of the electrons alone, at long wavelengths", "birefringence": "of the electrons alone, at long wavelengths; in size"}, "values": {"static permittivity": 12.9, "electronic permittivity": 2.22, "refractive index": 1.49, "birefringence": 0.0322}, "details": {"static permittivity": "a mean over directions, with 8.93 along a, 20.7 along b and 8.93 along c of the calculated Cmc2_1 cell", "electronic permittivity": "a mean over directions, with 2.26 along a, 2.17 along b and 2.24 along c of the calculated Cmc2_1 cell", "refractive index": "a mean over directions, with 1.5 along a, 1.47 along b and 1.5 along c of the calculated Cmc2_1 cell"}, "vCPU_hours": 0.17, "longest_run": "Our DFT code, BLYP DFPT Γ-point phonons, permittivity and Born charges with their ground state (12 atoms, 48 k-points): 39 s on 16 vCPUs (AMD EPYC)"}, {"method": "PBE", "program": "our DFT code", "structure_from": "PBE", "calculation": "the dielectric response", "qualified_as": {"refractive index": "of the electrons alone, at long wavelengths", "birefringence": "of the electrons alone, at long wavelengths; in size"}, "values": {"static permittivity": 12.7, "electronic permittivity": 2.27, "refractive index": 1.51, "birefringence": 0.0339}, "details": {"static permittivity": "a mean over directions, with 8.87 along a, 20.3 along b and 9.04 along c of the calculated Cmc2_1 cell", "electronic permittivity": "a mean over directions, with 2.32 along a, 2.21 along b and 2.29 along c of the calculated Cmc2_1 cell", "refractive index": "a mean over directions, with 1.52 along a, 1.49 along b and 1.51 along c of the calculated Cmc2_1 cell"}, "vCPU_hours": 0.25, "longest_run": "Our DFT code, PBE DFPT Γ-point phonons, permittivity and Born charges with their ground state (12 atoms, 48 k-points): 56 s on 16 vCPUs (Intel Xeon)"}, {"method": "PBEsol", "program": "our DFT code", "structure_from": "PBEsol", "calculation": "the dielectric response", "qualified_as": {"refractive index": "of the electrons alone, at long wavelengths", "birefringence": "of the electrons alone, at long wavelengths; in size"}, "values": {"static permittivity": 12.0, "electronic permittivity": 2.34, "refractive index": 1.53, "birefringence": 0.0329}, "details": {"static permittivity": "a mean over directions, with 8.3 along a, 18.9 along b and 8.73 along c of the calculated Cmc2_1 cell", "electronic permittivity": "a mean over directions, with 2.39 along a, 2.29 along b and 2.36 along c of the calculated Cmc2_1 cell", "refractive index": "a mean over directions, with 1.55 along a, 1.51 along b and 1.53 along c of the calculated Cmc2_1 cell"}, "vCPU_hours": 0.3, "longest_run": "Our DFT code, PBEsol DFPT Γ-point phonons, permittivity and Born charges with their ground state (12 atoms, 48 k-points): 67 s on 16 vCPUs (AMD EPYC)"}, {"method": "revPBE", "program": "our DFT code", "structure_from": "revPBE", "calculation": "the dielectric response", "qualified_as": {"refractive index": "of the electrons alone, at long wavelengths", "birefringence": "of the electrons alone, at long wavelengths; in size"}, "values": {"static permittivity": 13.7, "electronic permittivity": 2.22, "refractive index": 1.49, "birefringence": 0.0367}, "details": {"static permittivity": "a mean over directions, with 9.68 along a, 21.7 along b and 9.6 along c of the calculated Cmc2_1 cell", "electronic permittivity": "a mean over directions, with 2.26 along a, 2.15 along b and 2.23 along c of the calculated Cmc2_1 cell", "refractive index": "a mean over directions, with 1.5 along a, 1.47 along b and 1.49 along c of the calculated Cmc2_1 cell"}, "vCPU_hours": 0.18, "longest_run": "Our DFT code, revPBE DFPT Γ-point phonons, permittivity and Born charges with their ground state (12 atoms, 48 k-points): 40 s on 16 vCPUs (AMD EPYC)"}, {"method": "RPBE", "program": "our DFT code", "structure_from": "RPBE", "calculation": "the dielectric response", "qualified_as": {"refractive index": "of the electrons alone, at long wavelengths", "birefringence": "of the electrons alone, at long wavelengths; in size"}, "values": {"static permittivity": 13.9, "electronic permittivity": 2.2, "refractive index": 1.48, "birefringence": 0.0372}, "details": {"static permittivity": "a mean over directions, with 10 along a, 21.7 along b and 9.8 along c of the calculated Cmc2_1 cell", "electronic permittivity": "a mean over directions, with 2.25 along a, 2.14 along b and 2.22 along c of the calculated Cmc2_1 cell", "refractive index": "a mean over directions, with 1.5 along a, 1.46 along b and 1.49 along c of the calculated Cmc2_1 cell"}, "vCPU_hours": 0.18, "longest_run": "Our DFT code, RPBE DFPT Γ-point phonons, permittivity and Born charges with their ground state (12 atoms, 48 k-points): 40 s on 16 vCPUs (AMD EPYC)"}], "GGAs with dispersion forces": [{"method": "PBE+D3", "program": "our DFT code", "structure_from": "PBE+D3", "calculation": "the dielectric response", "qualified_as": {"refractive index": "of the electrons alone, at long wavelengths", "birefringence": "of the electrons alone, at long wavelengths; in size"}, "values": {"static permittivity": 11.8, "electronic permittivity": 2.3, "refractive index": 1.52, "birefringence": 0.0328}, "details": {"static permittivity": "a mean over directions, with 8.52 along a, 18.2 along b and 8.8 along c of the calculated Cmc2_1 cell", "electronic permittivity": "a mean over directions, with 2.34 along a, 2.24 along b and 2.31 along c of the calculated Cmc2_1 cell", "refractive index": "a mean over directions, with 1.53 along a, 1.5 along b and 1.52 along c of the calculated Cmc2_1 cell"}, "vCPU_hours": 0.21, "longest_run": "Our DFT code, PBE+D3 DFPT Γ-point phonons, permittivity and Born charges with their ground state (12 atoms, 48 k-points): 48 s on 16 vCPUs (AMD EPYC)"}, {"method": "revPBE+D3", "program": "our DFT code", "structure_from": "revPBE+D3", "calculation": "the dielectric response", "qualified_as": {"refractive index": "of the electrons alone, at long wavelengths", "birefringence": "of the electrons alone, at long wavelengths; in size"}, "values": {"static permittivity": 12.2, "electronic permittivity": 2.26, "refractive index": 1.5, "birefringence": 0.0346}, "details": {"static permittivity": "a mean over directions, with 8.79 along a, 18.9 along b and 9 along c of the calculated Cmc2_1 cell", "electronic permittivity": "a mean over directions, with 2.3 along a, 2.2 along b and 2.27 along c of the calculated Cmc2_1 cell", "refractive index": "a mean over directions, with 1.52 along a, 1.48 along b and 1.51 along c of the calculated Cmc2_1 cell"}, "vCPU_hours": 0.34, "longest_run": "Our DFT code, revPBE+D3 DFPT Γ-point phonons, permittivity and Born charges with their ground state (12 atoms, 48 k-points): 77 s on 16 vCPUs (Intel Xeon)"}], "meta-GGAs": [{"method": "r²SCAN", "program": "our DFT code", "structure_from": "r²SCAN", "calculation": "the dielectric response", "qualified_as": {"refractive index": "of the electrons alone, at long wavelengths", "birefringence": "of the electrons alone, at long wavelengths; in size"}, "values": {"static permittivity": 10.6, "electronic permittivity": 2.23, "refractive index": 1.49, "birefringence": 0.0277}, "details": {"static permittivity": "a mean over directions, with 8.03 along a, 15.4 along b and 8.29 along c of the calculated Cmc2_1 cell", "electronic permittivity": "a mean over directions, with 2.26 along a, 2.18 along b and 2.24 along c of the calculated Cmc2_1 cell", "refractive index": "a mean over directions, with 1.5 along a, 1.48 along b and 1.5 along c of the calculated Cmc2_1 cell"}, "vCPU_hours": 0.44, "longest_run": "Our DFT code, r²SCAN DFPT Γ-point phonons, permittivity and Born charges with their ground state (12 atoms, 48 k-points): 98 s on 16 vCPUs (AMD EPYC)"}, {"method": "r²SCAN", "program": "VASP 6.6.1", "structure_from": "r²SCAN", "calculation": "the dielectric response", "qualified_as": {"refractive index": "of the electrons alone, at long wavelengths", "birefringence": "of the electrons alone, at long wavelengths; in size"}, "notes": ["VASP calculated the response to a field from finite fields, and the vibrations at Γ from displacements in r²SCAN, for the crystal as our DFT code relaxed it."], "values": {"static permittivity": 10.5, "electronic permittivity": 2.22, "refractive index": 1.49, "birefringence": 0.0281}, "details": {"static permittivity": "a mean over directions, with 8.08 along a, 15.1 along b and 8.22 along c of the calculated Cmc2_1 cell", "electronic permittivity": "a mean over directions, with 2.25 along a, 2.17 along b and 2.23 along c of the calculated Cmc2_1 cell", "refractive index": "a mean over directions, with 1.5 along a, 1.47 along b and 1.49 along c of the calculated Cmc2_1 cell"}}, {"method": "r²SCAN", "program": "our DFT code", "structure_from": "r²SCAN+rVV10", "calculation": "the dielectric response", "qualified_as": {"refractive index": "of the electrons alone, at long wavelengths", "birefringence": "of the electrons alone, at long wavelengths; in size"}, "values": {"electronic permittivity": 2.25, "refractive index": 1.5, "birefringence": 0.0267}, "details": {"electronic permittivity": "a mean over directions, with 2.28 along a, 2.2 along b and 2.26 along c of the calculated Cmc2_1 cell", "refractive index": "a mean over directions, with 1.51 along a, 1.48 along b and 1.5 along c of the calculated Cmc2_1 cell"}, "vCPU_hours": 4.1, "longest_run": "Our DFT code, r²SCAN+rVV10 finite-difference Γ-point phonons with their ground state (12 atoms, 48 k-points): 15 min on 16 vCPUs (AMD EPYC)", "time_is_shared_with": ["r²SCAN+rVV10"]}, {"method": "r²SCAN", "program": "our DFT code", "structure_from": "r²SCAN+D4", "calculation": "the dielectric response", "qualified_as": {"refractive index": "of the electrons alone, at long wavelengths", "birefringence": "of the electrons alone, at long wavelengths; in size"}, "values": {"electronic permittivity": 2.23, "refractive index": 1.49, "birefringence": 0.0274}, "details": {"electronic permittivity": "a mean over directions, with 2.27 along a, 2.19 along b and 2.25 along c of the calculated Cmc2_1 cell", "refractive index": "a mean over directions, with 1.51 along a, 1.48 along b and 1.5 along c of the calculated Cmc2_1 cell"}, "vCPU_hours": 0.97, "longest_run": "Our DFT code, r²SCAN+D4 finite-difference Γ-point phonons with their ground state (12 atoms, 48 k-points): 3.2 min on 16 vCPUs (AMD EPYC)", "time_is_shared_with": ["r²SCAN+D4"]}, {"method": "r²SCAN+D3", "program": "our DFT code", "structure_from": "r²SCAN+D3", "calculation": "the dielectric response", "qualified_as": {"refractive index": "of the electrons alone, at long wavelengths", "birefringence": "of the electrons alone, at long wavelengths; in size"}, "values": {"static permittivity": 10.1, "electronic permittivity": 2.24, "refractive index": 1.5, "birefringence": 0.0271}, "details": {"static permittivity": "a mean over directions, with 7.95 along a, 14.2 along b and 8.26 along c of the calculated Cmc2_1 cell", "electronic permittivity": "a mean over directions, with 2.27 along a, 2.19 along b and 2.25 along c of the calculated Cmc2_1 cell", "refractive index": "a mean over directions, with 1.51 along a, 1.48 along b and 1.5 along c of the calculated Cmc2_1 cell"}, "vCPU_hours": 0.36, "longest_run": "Our DFT code, r²SCAN+D3 DFPT Γ-point phonons, permittivity and Born charges with their ground state (12 atoms, 48 k-points): 80 s on 16 vCPUs (AMD EPYC)"}, {"method": "r²SCAN+D4", "program": "our DFT code", "structure_from": "r²SCAN+D4", "calculation": "the dielectric response", "values": {"static permittivity": 10.4}, "details": {"static permittivity": "a mean over directions, with 7.99 along a, 14.8 along b and 8.26 along c of the calculated Cmc2_1 cell"}, "vCPU_hours": 0.97, "longest_run": "Our DFT code, r²SCAN+D4 finite-difference Γ-point phonons with their ground state (12 atoms, 48 k-points): 3.2 min on 16 vCPUs (AMD EPYC)", "time_is_shared_with": ["r²SCAN"]}, {"method": "r²SCAN+rVV10", "program": "our DFT code", "structure_from": "r²SCAN+rVV10", "calculation": "the dielectric response", "values": {"static permittivity": 9.9}, "details": {"static permittivity": "a mean over directions, with 7.98 along a, 13.4 along b and 8.31 along c of the calculated Cmc2_1 cell"}, "vCPU_hours": 4.1, "longest_run": "Our DFT code, r²SCAN+rVV10 finite-difference Γ-point phonons with their ground state (12 atoms, 48 k-points): 15 min on 16 vCPUs (AMD EPYC)", "time_is_shared_with": ["r²SCAN"]}], "hybrid functionals": [{"method": "B3LYP", "program": "our DFT code", "structure_from": "B3LYP", "calculation": "the dielectric response", "qualified_as": {"refractive index": "of the electrons alone, at long wavelengths", "birefringence": "of the electrons alone, at long wavelengths; in size"}, "values": {"static permittivity": 12.1, "electronic permittivity": 2.13, "refractive index": 1.46, "birefringence": 0.0291}, "details": {"static permittivity": "a mean over directions, with 8.34 along a, 19.7 along b and 8.32 along c of the calculated Cmc2_1 cell", "electronic permittivity": "a mean over directions, with 2.17 along a, 2.08 along b and 2.14 along c of the calculated Cmc2_1 cell", "refractive index": "a mean over directions, with 1.47 along a, 1.44 along b and 1.46 along c of the calculated Cmc2_1 cell"}, "vCPU_hours": 4.9, "longest_run": "Our DFT code, B3LYP DFPT Γ-point phonons with their ground state (12 atoms, 36 k-points): 14 min on 16 vCPUs (Intel Xeon)"}, {"method": "HSE06", "program": "our DFT code", "structure_from": "HSE06", "calculation": "the dielectric response", "qualified_as": {"refractive index": "of the electrons alone, at long wavelengths", "birefringence": "of the electrons alone, at long wavelengths; in size"}, "values": {"static permittivity": 11.9, "electronic permittivity": 2.15, "refractive index": 1.47, "birefringence": 0.03}, "details": {"static permittivity": "a mean over directions, with 8.28 along a, 19 along b and 8.41 along c of the calculated Cmc2_1 cell", "electronic permittivity": "a mean over directions, with 2.19 along a, 2.1 along b and 2.16 along c of the calculated Cmc2_1 cell", "refractive index": "a mean over directions, with 1.48 along a, 1.45 along b and 1.47 along c of the calculated Cmc2_1 cell"}, "vCPU_hours": 3.5, "longest_run": "Our DFT code, HSE06 DFPT Γ-point phonons with their ground state (12 atoms, 36 k-points): 9.2 min on 16 vCPUs (AMD EPYC)"}, {"method": "HSE06+D3", "program": "our DFT code", "structure_from": "HSE06+D3", "calculation": "the dielectric response", "qualified_as": {"refractive index": "of the electrons alone, at long wavelengths", "birefringence": "of the electrons alone, at long wavelengths; in size"}, "values": {"static permittivity": 10.6, "electronic permittivity": 2.18, "refractive index": 1.48, "birefringence": 0.0287}, "details": {"static permittivity": "a mean over directions, with 7.9 along a, 15.7 along b and 8.16 along c of the calculated Cmc2_1 cell", "electronic permittivity": "a mean over directions, with 2.22 along a, 2.13 along b and 2.19 along c of the calculated Cmc2_1 cell", "refractive index": "a mean over directions, with 1.49 along a, 1.46 along b and 1.48 along c of the calculated Cmc2_1 cell"}, "vCPU_hours": 8.0, "longest_run": "Our DFT code, HSE06+D3 DFPT Γ-point phonons with their ground state (12 atoms, 36 k-points): 22 min on 16 vCPUs (AMD EPYC)"}, {"method": "HSEsol", "program": "our DFT code", "structure_from": "HSEsol", "calculation": "the dielectric response", "qualified_as": {"refractive index": "of the electrons alone, at long wavelengths", "birefringence": "of the electrons alone, at long wavelengths; in size"}, "values": {"static permittivity": 11.2, "electronic permittivity": 2.2, "refractive index": 1.48, "birefringence": 0.0291}, "details": {"static permittivity": "a mean over directions, with 7.79 along a, 17.8 along b and 8.16 along c of the calculated Cmc2_1 cell", "electronic permittivity": "a mean over directions, with 2.23 along a, 2.15 along b and 2.21 along c of the calculated Cmc2_1 cell", "refractive index": "a mean over directions, with 1.49 along a, 1.47 along b and 1.49 along c of the calculated Cmc2_1 cell"}, "vCPU_hours": 4.9, "longest_run": "Our DFT code, HSEsol DFPT Γ-point phonons with their ground state (12 atoms, 36 k-points): 13 min on 16 vCPUs (AMD EPYC)"}, {"method": "PBE0", "program": "our DFT code", "structure_from": "PBE0", "calculation": "the dielectric response", "qualified_as": {"refractive index": "of the electrons alone, at long wavelengths", "birefringence": "of the electrons alone, at long wavelengths; in size"}, "values": {"static permittivity": 11.8, "electronic permittivity": 2.15, "refractive index": 1.47, "birefringence": 0.0298}, "details": {"static permittivity": "a mean over directions, with 8.19 along a, 19 along b and 8.32 along c of the calculated Cmc2_1 cell", "electronic permittivity": "a mean over directions, with 2.19 along a, 2.1 along b and 2.16 along c of the calculated Cmc2_1 cell", "refractive index": "a mean over directions, with 1.48 along a, 1.45 along b and 1.47 along c of the calculated Cmc2_1 cell"}, "vCPU_hours": 4.9, "longest_run": "Our DFT code, PBE0 DFPT Γ-point phonons with their ground state (12 atoms, 36 k-points): 14 min on 16 vCPUs (Intel Xeon)"}, {"method": "r²SCAN0", "program": "our DFT code", "structure_from": "r²SCAN0", "calculation": "the dielectric response", "qualified_as": {"refractive index": "of the electrons alone, at long wavelengths", "birefringence": "of the electrons alone, at long wavelengths; in size"}, "values": {"static permittivity": 10.2, "electronic permittivity": 2.13, "refractive index": 1.46, "birefringence": 0.0256}, "details": {"static permittivity": "a mean over directions, with 7.66 along a, 15.2 along b and 7.89 along c of the calculated Cmc2_1 cell", "electronic permittivity": "a mean over directions, with 2.16 along a, 2.09 along b and 2.14 along c of the calculated Cmc2_1 cell", "refractive index": "a mean over directions, with 1.47 along a, 1.45 along b and 1.46 along c of the calculated Cmc2_1 cell"}, "vCPU_hours": 5.9, "longest_run": "Our DFT code, r²SCAN0 DFPT Γ-point phonons with their ground state (12 atoms, 36 k-points): 17 min on 16 vCPUs (AMD EPYC)"}, {"method": "r²SCANh", "program": "our DFT code", "structure_from": "r²SCANh", "calculation": "the dielectric response", "qualified_as": {"refractive index": "of the electrons alone, at long wavelengths", "birefringence": "of the electrons alone, at long wavelengths; in size"}, "values": {"static permittivity": 10.4, "electronic permittivity": 2.18, "refractive index": 1.48, "birefringence": 0.0273}, "details": {"static permittivity": "a mean over directions, with 7.87 along a, 15.2 along b and 8.1 along c of the calculated Cmc2_1 cell", "electronic permittivity": "a mean over directions, with 2.22 along a, 2.14 along b and 2.2 along c of the calculated Cmc2_1 cell", "refractive index": "a mean over directions, with 1.49 along a, 1.46 along b and 1.48 along c of the calculated Cmc2_1 cell"}, "vCPU_hours": 3.6, "longest_run": "Our DFT code, r²SCANh DFPT Γ-point phonons with their ground state (12 atoms, 36 k-points): 7.9 min on 16 vCPUs (AMD EPYC)"}]}}